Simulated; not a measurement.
{"step": "SiH3N(CH3)2* → N(CH3)2* + SiH3*", "covered_by": "tmm*, 2 in the cell, or 2.1 a nm²", "abbreviations": {"tmm": "trimethylenemethane, C4H6"}, "face": "CsCl-type RuSi(110)", "about": "Part of a network of reactions for the thermal atomic layer deposition of RuSi on itself. The slab was cut from the crystal at rev-vdW-DF2's lattice (a = 2.931 Å), and is 6.3 Å thick, with its lowest 50% of atoms held and Ru and Si outermost. In rev-vdW-DF2 it had the lowest surface energy of 8 endings of 5 low-index faces that aren't polar, each in its smallest cell, at chemical potentials midway between those of the film's equilibria with its two neighbouring solids. In rev-vdW-DF2's tests of this slab with Cl, CO and an adatom, a finer k-mesh than the energies' moved an energy of adsorption by up to 0.03 eV (1.5%), a wider cell (where the site was the same) by 0.02 eV (1.1%), and more held layers by 0.04 eV (2.2%), where the percentages are of those energies' mean size. The film is taken to be this form of the crystal, though it may grow in another, or be amorphous.", "method": "Plane-wave PAW DFT in our DFT code. rev-vdW-DF2 made the structures and vibrations, from starts that learned potentials proposed, and r²SCAN+rVV10, optB88-vdW and RPBE are single points on those structures. optB88-vdW is close kin to rev-vdW-DF2, so their agreement shows little. RPBE has no dispersion, so it binds large fragments too weakly, to the slab and to each other. A star marks what is adsorbed. Energies are electronic, with no zero-point energy unless they say so. PET-MAD ran with D3 dispersion. The slab is Ru32Si32, with its lowest 32 atoms held, in a cell of 0.97 nm² by 22.5 Å, with a dipole correction. Its k-mesh is 2×2 shifted for structures and 3×3 for energies, which are extrapolated from a Gaussian smearing of 0.2 eV. Each energy had a search for lower electronic states. rev-vdW-DF2's also tested for a magnet, and the other methods have spin only where it found one. In a bond or a structure the slab's atoms are marked (s) and the layer's (l), and z is from the slab's highest atom under the layer alone. Atoms count as bonded within 1.22 times the sum of their covalent radii plus 0.1 Å, and hollows of different stacking aren't told apart. Wavenumbers are with the slab held still, so by the reduced mass the stretch of a bond to one of its atoms is too low, by up to about half where that atom is much the lighter. The layer is held still too, so the stretch of a heavy atom's bond to one of its light atoms can be several times too low. The layer's copies are spectators, and whatever the equation names is added to them. Every structure has that same count, which stay whole on the slab but are arranged anew, and its energy is taken against the layer alone, as its own search arranged it, which needn't be the lowest way. What is added can squeeze the spectators into the rest of a small cell, which can cost more than on a wide face at this coverage. Only a metal atom that is added, bare or in a complex, may bond to spectators, and not if one of its ligands is their like. Any other bond to one counts as another species, and so as another step. Whether such a layer would form, or last at a process's temperature, isn't tested here. Each reactant and product is at its lowest found, in a cell of its own with the whole layer. But SiH3N(CH3)2* was sought by landing the free molecule, so a lower form may lie behind a barrier. A path may pass through such a form, and the values still count from the given one.", "the_layer_alone_in_rev-vdW-DF2": {"copies_by_their_bonds": {"C to 1 Ru (×2); C to 1 Si": 2}}, "search": "The learned potential PET-MAD began 18 scans and 40 guesses with the bonds half made, tried tops in 80 further arrangements of the spectators, and refined the lowest. DFT tried 2 of its lowest paths, and a lower one may exist. Moves between sites, of the spectators too, are taken to be faster than the step.", "known_errors": ["Against 15 barriers of small molecules on Ru, Rh, Ir and NiAl, derived from measurements (three are those of functionals that match molecular beams, one of them RPBE), the mean absolute error was 0.41 eV (46% of the mean size) in rev-vdW-DF2, 0.50 (55%) in r²SCAN+rVV10, 0.35 (39%) in optB88-vdW and 0.16 (18%) in RPBE. On average rev-vdW-DF2 put the 7 from the gas 0.56 eV (77%) too low, the 5 splittings on the surface 0.29 eV (31%) too low and the 3 recombinations 0.28 eV (22%) too high. In rev-vdW-DF2, 29 differences between them of over 0.2 eV (0.87 on average) were 58% off, and 86% had the right sign. So rev-vdW-DF2 missed our pass mark (0.2 eV and 25%, with differences under 50% off and 85% right in sign). RPBE met it. Trends between faces are barely tested. No measured case had a halogen, a precursor or a large ligand, or was on Mo or a silicide.", "That check is of clean faces. Among spectators only two values were checked, water's binding among O on Ru and CO's barrier to burning among O on Rh (with 0.44 of a layer, against the measured 0.5), and the mean absolute error was 0.18 eV (20% of the mean size) in rev-vdW-DF2, 0.33 (37%) in r²SCAN+rVV10, 0.18 (21%) in optB88-vdW and 0.27 (30%) in RPBE. These are too few for a pass.", "A lower arrangement may exist. A fragment that is no step's reactant has seldom had such a start.", "Of 161 random states and tops on covered faces, a search twice as long from another seed found one lower by over 0.1 eV for 29 (18%), by 1.12 eV at most, and only a higher one for 25. It found one for 1 of the 2 that had none.", "In 14 random cases with no spin in the narrower cells, VASP's r²SCAN+rVV10 gave the saddles' heights over their two ends within 0.008 eV of this program's on average (1.0% of their mean size), and 0.04 eV at worst."], "outcome": "On the lowest proposed path DFT couldn't converge this step's saddle, so the barrier is only an estimate, which may be too high or too low. The top is no stationary point: DFT relaxed it with its reacting coordinates held where PET-MAD's path was highest, and with springs on any other bond within the adsorbate that was about to part. ", "top_above_the_reactants_eV": {"clean": {"rev-vdW-DF2": 1.11, "r²SCAN+rVV10": 1.15, "optB88-vdW": 1.02, "RPBE": 1.11}}, "top_above_the_free_molecule_eV": {"clean": {"rev-vdW-DF2": -1.0, "r²SCAN+rVV10": -1.18, "optB88-vdW": -0.92, "RPBE": 0.23}}, "entrance": "PET-MAD pressed the molecule through the layer onto the slab and lifted it off in several ways, and DFT relaxed only the highest point of the lowest one or two, with the height of its centre held and springs that keep its bonds from stretching far, which can raise it. A point whose layer then moved by over 0.8 Å is passed over, so the easiest way in may be lower. It lay 3.1 Å from the slab, and at -0.40 eV against the free molecule in rev-vdW-DF2. So no clear barrier over the gas was seen, but the potential may hide one further in. The layer moved by up to 0.6 Å in that relaxation, so a point further in may lie higher.", "in_rev-vdW-DF2": {"apart": {"SiH3N(CH3)2*": "Si to 2 Ru and 1 Si; H to 1 Ru (×2)", "SiH3*": "Si to 2 Ru; H to 1 Ru"}, "at_the_top": {"bonds_to_the_slab_Å": {"N5–Si(s)": [1.8], "Si10–Ru(s)": [2.36, 2.56], "Si10–Si(s)": [2.59, 2.83], "H13–Ru(s)": [1.77]}, "own_bonds_Å": {"C1–N5": 1.45, "N5–C6": 1.45, "Si10–H11": 1.53, "Si10–H12": 1.5, "Si10–H13": 1.69}, "bader_charge_e": -0.7, "bader_charges_e": {"C1": 0.34, "N5": -1.39, "C6": 0.34, "Si10": 1.78}, "work_function_eV": {"the_layer_alone": 4.26, "with_it": 3.94}, "wavenumbers_cm-1": "110i 97 130 175 183 218 233 243 284 288 301 433 490 543 581 831 941 961 1042 1066 1109 1153 1196 1231 1382 1403 1405 1416 1436 1455 1472 2031 2077 2856 2869 2889 2902 2994 3001", "to_the_nearest_spectators_Å": ["H11–H(l) 1.79", "H4–H(l) 2.20"]}}, "doubts": ["Some of these results are doubtful; see the notes after them."], "notes_on_the_results": {"doubts": ["In rev-vdW-DF2 1 of 6 starts of SiH3N(CH3)2* didn't stay as they were. The lowest of those became SiH2N(CH3)2* + H*, 0.69 eV above the given state, which may be short-lived.", "On PET-MAD 9 of 56 starts of SiH3N(CH3)2* broke up, so it may split where it reaches the slab, as most of those starts put it in a ready hole in the layer. Its state is only the lowest that stayed whole.", "On PET-MAD 52 of 112 starts of SiH3N(CH3)2* on the clean face broke up, so it may split as it lands. Its state is only the lowest that stayed whole.", "Another path has a saddle in rev-vdW-DF2, at +0.70 eV from this top."]}, "run_times": ["a search for a fragment's layers with the learned potential PET-MAD (124 atoms): 1,858 s on 16 vCPUs (AMD EPYC).", "anneals by molecular dynamics, and relaxations with a learned potential, and not DFT (84 atoms): 142 s on one shared H100.", "relaxations with a learned potential, and not DFT (84 atoms): 1 s on one shared H100.", "rev-vdW-DF2 relaxation of a slab in our DFT code, 5 runs (84 atoms): 88 to 147 s each on 16 vCPUs (AMD EPYC, Intel Xeon).", "rev-vdW-DF2 single point on a slab in our DFT code, with a search for lower electronic states, 4 runs (84 to 97 atoms): 29 to 270 s each on 16 vCPUs (AMD EPYC, Intel Xeon).", "a search for a fragment's poses with the learned potential PET-MAD (77 atoms): 728 s on 16 vCPUs (AMD EPYC).", "a search for a step's saddles with the learned potential PET-MAD, 2 runs (77 to 97 atoms): 797 to 2,064 s each on 16 vCPUs (AMD EPYC, Intel Xeon).", "a search for a fragment's poses among spectators with the learned potential PET-MAD (97 atoms): 637 s on 16 vCPUs (AMD EPYC).", "rev-vdW-DF2 search for a saddle and its ends in our DFT code, with the learned potential PET-MAD choosing the steps (97 atoms): 2,105 s on 16 vCPUs (Intel Xeon).", "r²SCAN+rVV10 single point on a slab in our DFT code, with a search for lower electronic states, 2 runs (84 to 97 atoms): 74 to 218 s each on 16 vCPUs (AMD EPYC, Intel Xeon).", "optB88-vdW single point on a slab in our DFT code, with a search for lower electronic states, 2 runs (84 to 97 atoms): 29 to 135 s each on 16 vCPUs (AMD EPYC, Intel Xeon).", "RPBE single point on a slab in our DFT code, with a search for lower electronic states, 2 runs (84 to 97 atoms): 23 to 60 s each on 16 vCPUs (AMD EPYC, Intel Xeon).", "rev-vdW-DF2 force constants of an adsorbate by finite differences in our DFT code, 3 runs (97 atoms): 435 to 738 s each on 16 vCPUs (Intel Xeon)."]}